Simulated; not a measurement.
{"formula": "FeBrCl2", "space_group": "Imma", "property": "altermagnetism and spin splitting", "method": {"name": "r²SCAN+U+rVV10 (U = 2.5 eV on Fe)", "program": "dft", "known_error": "Its classing of a given order agreed with a second analysis for all 137 antiferromagnets in our tests, so it is as sure as the calculated order and structure."}, "notes": ["These values belong to the calculated collinear order, which may well not be the real one, and another order would have others.", "In the calculated order, spins are opposed in half of the Fe–Fe pairs at 3.54 Å. The real crystal's pattern can be another.", "The remaining notes are on the crystal's structure and ground state.", "In our tests on five chlorides and bromides, the gap in r²SCAN with a U was up to 1.5 eV too narrow.", "r²SCAN+U+rVV10 can choose the wrong magnetic order, or give one to a crystal that really has none."], "caution": "The crystal's structure or ground state is in some doubt; see the notes after the results.", "structure": {"cell": {"a": 6.686, "b": 10.129, "c": 6.138}, "sites": [["Fe", "4e", 0, 0.25, 0.1548], ["Br", "4e", 0, 0.25, 0.7804], ["Cl", "8g", 0.25, 0.0935, 0.25]], "relaxed_in": "r²SCAN+U+rVV10 (U = 2.5 eV on Fe)", "starting_structure": "a calculated one from the Alexandria database"}, "values": {"is_altermagnet": false, "largest_spin_moment_within_a_sphere_μB": 3.91}, "ground_state": {"method": "r²SCAN+U+rVV10", "program": "dft", "energy_above_hull_meV_per_atom": 67, "magnetic_order": "antiferromagnetic"}, "notes_on_the_results": {"notes": ["It isn't an altermagnet, since a translation takes one spin's atoms to the other's, which makes the two spins' bands the same at every k-point. None of the orders that were searched is one.", "The remaining notes are on the crystal's structure and ground state.", "The crystal's relaxation moved far from the starting structure.", "The crystal's relaxation began in space group C2/c with 8 atoms in the primitive cell, and ended within 0.03 Å of the higher symmetry of space group Imma.", "In its magnetic order, a distortion strains the crystal by up to 0.3%, which is averaged out in the structure that is given."]}}